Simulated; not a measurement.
{"formula": "Ba3Pt4In2Ga2", "space_group": "P-3m1", "property": "Bader charges", "method": {"name": "r²SCAN, with Bader's analysis of the density", "program": "our DFT code", "known_error": "In our tests on over 100 crystals, our DFT code's and VASP's mean charges of an element differed by 0.01 e in the median, and by about 0.3 e at most, in perchlorates, where our DFT code's match a calculation with all the electrons."}, "notes": ["A Bader charge is not an oxidation state: in a salt it's usually smaller, and in an alloy it also counts how the atoms share the space.", "Our own script averages the atoms' charges, and gives any maximum of the density on a bond between two like atoms of a non-metal or metalloid to those atoms.", "Electrons between the atoms, as in an electride, count as an atom's unless the density has a maximum there.", "The values leave out spin–orbit coupling."], "structure": {"cell": {"a": 4.464, "c": 17.099}, "sites": [["Ba", "1a", 0, 0, 0], ["Ba", "2c", 0, 0, 0.2775], ["Pt", "2d", "1/3", "2/3", 0.1364], ["Pt", "2d", "1/3", "2/3", 0.6007], ["In", "2d", "1/3", "2/3", 0.4396], ["Ga", "2d", "1/3", "2/3", 0.8616]], "relaxed_in": "r²SCAN", "starting_structure": "a calculated one from the Alexandria database"}, "values": {"mean_charges_e": {"Ba": 1.28, "Pt": -1.36, "In": 0.65, "Ga": 0.14}, "mean_basin_volumes_Å3": {"Ba": 27.2, "Pt": 32.1, "In": 21.5, "Ga": 21.0}}, "ground_state": {"method": "r²SCAN", "program": "our DFT code", "energy_above_hull_meV_per_atom": 116, "magnetic_order": "none"}, "run_times": {"this_property": ["Our DFT code, r²SCAN single point with Bader charges (11 atoms, 363 k-points): 33 s on 4 vCPUs (AMD EPYC)."]}}